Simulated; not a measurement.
{"formula": "WCo3", "space_group": "P-6m2", "property": "dilute substitutional solute", "of": {"solute": "Mn"}, "method": {"name": "r²SCAN supercell, relaxed in a fixed cell and corrected for its strain", "program": "dft", "known_error": "In pure non-magnetic metals, plain r²SCAN missed 22 measured heats of solution by 0.13 eV on average and up to 0.5, 32 changes of volume by 0.6 Å³ and up to 3.8, with transition metals' the worst, and 18 bindings with a vacancy by 0.07 eV and up to 0.2, and all three heats at saturation were 0.3 to 0.7 eV too high; no compound was checked; no magnet was checked in this functional."}, "notes": ["Those differ slightly, which adds to the error of any difference between the runs, and can by itself fail a check.", "One atom of Mn took the place of one of W or Co in an antiferromagnetic supercell of 104 atoms that repeats every 9.5 Å, and the atoms were relaxed in the fixed cell. Each of three unlike sites was calculated.", "No site between the atoms was calculated. Each relaxation kept its starting symmetry, so a lower form with less would have been missed. Zero-point motion and the entropy of vibrations are left out.", "An element's sites are numbered in the order in which the structure lists them.", "The values leave out spin–orbit coupling.", "The remaining notes are on the crystal's structure and ground state.", "r²SCAN can give a metal moments that are too large, or that the real one lacks, and can choose the wrong order."], "caution": "Some of these results are doubtful; see the notes after them.", "values": {"replaces": "W", "heat_of_solution_from_its_element_eV": -0.91, "chemical_potential_of_the_replaced_atom_for_that_heat_from_its_element_eV": 0.0, "heat_of_solution_at_saturation_eV": -0.45, "change_of_volume_Å3_per_solute_atom": -4.3, "solute_moment_μB": 2.8}, "structure": {"cell": {"a": 2.624, "c": 8.227}, "sites": [["W", "1a", 0, 0, 0], ["Co", "1b", 0, 0, 0.5], ["Co", "2h", "1/3", "2/3", 0.2674]], "relaxed_in": "r²SCAN", "starting_structure": "an ordered model of a disordered alloy, made by putting other elements into a structure from the Materials Project or the Crystallography Open Database and relaxing it with the learned potential PET-OMat"}, "ground_state": {"method": "r²SCAN", "program": "dft", "energy_above_hull_meV_per_atom": 305, "magnetic_order": "antiferromagnetic"}, "notes_on_the_results": {"notes": ["Another defect let the crystal relax to a form that is 4 meV per atom lower, so the crystal may be unstable, though in a metal so small a gain may come from the sampling of k-points.", "Its heat of solution on W is −0.91 eV, counted from antiferromagnetic δ-Mn (space group Im-3m, lower in r²SCAN than its usual form), so dissolving it gives off heat. That is for the growth of the host that favours the solute most, with a chemical potential, counted from the element at 0 K, of 0.00 eV for W, in equilibrium with elemental Co. It would be −0.38 eV on Co1 and −0.15 eV on Co2, in the growth that favours each. At saturation the heat on W is −0.45 eV, with chemical potentials, counted from the elements at 0 K, of −0.45 eV for Mn and 0.00 eV for W, in equilibrium with elemental Co and solid MnCo₂ from our own calculations. That heat depends on how stable solid MnCo₂ really is, for which only a predicted structure was used. With little or no cost even then, it may dissolve far beyond the dilute limit, or form a compound that isn't listed. The host lies 305 meV per atom above its competing phases, which set the chemical potentials. Its own atoms' are on average that much higher, and one element's may be several times that, which would shift the heats.", "Relaxing moves the nearest atoms: 6 W by 0.04 Å inwards on average; 6 Co by 0.04 Å inwards on average. By the cell's stress and the host's bulk modulus, each atom of Mn would shrink the crystal by 4.3 Å³, or 35% of a mean atom's volume. The Mn has a moment of 2.80 μB. A real solute's may fluctuate or be screened, which this calculation can't show, and its size and heat depend on it. The cell has a net moment of 2.58 μB, along the solute's.", "The remaining notes are on the crystal's structure and ground state.", "Another structure of this formula, a measured one (COD 1524836) in space group P6_3/mmc, lies 217 meV per atom below the crystal."]}, "run_times": {"this_property": ["Choice of a supercell: 2 s on 16 vCPUs (Intel Xeon).", "r²SCAN single point, 9 runs (spin-polarised): from 80 s (8 atoms, 1,404 k-points) to 7.8 min (104 atoms, 18 k-points) on 16 vCPUs (AMD EPYC), summing to 44 min.", "r²SCAN single point, 3 runs (104 atoms, 108 k-points, spin-polarised): 22 to 35 min each on 32 vCPUs (Intel Xeon), summing to 91 min.", "r²SCAN relaxation in a fixed cell, 5 runs (104 atoms, 18 k-points, spin-polarised): from 8.7 min (5 steps) to 21 min (10 steps) on 16 vCPUs (AMD EPYC), summing to 71 min.", "r²SCAN relaxation in a fixed cell (104 atoms, 18 k-points, spin-polarised, 8 steps): 5.7 h on 16 vCPUs (AMD EPYC).", "Together these used 171 vCPU-hours.", "Its runs, timed or not, include those on the perfect crystal, but not any shared ones behind its elements' energies and its competing phases."]}}